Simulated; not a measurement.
{"formula": "Y3MgAlS7", "space_group": "P6_3", "property": "refractive index and optical absorption", "method": {"name": "r²SCAN by independent particles, moved to HSE06's gap, without excitons, local fields, phonons or spin–orbit coupling", "program": "dft", "known_error": "In our tests on 54 crystals with direct gaps over 1.2 eV, it missed the refractive index measured below the gap by 3% on average, while Abbe numbers were about a quarter too high, and absorption near the edge was often only half the measured."}, "notes": ["The onsets share the error of HSE06's gap. In our tests on 150 semiconductors to which it gave 1 to 4 eV, HSE06 missed the measured gap by 0.3 eV on average, and was up to about 1 eV too narrow in ionic ones.", "Coordinates of k are in the reciprocal axes of the conventional cell.", "The remaining notes are on the crystal's structure and ground state.", "The gap in r²SCAN is typically 20 to 30% too narrow, by our tests."], "structure": {"cell": {"a": 9.7, "c": 6.163}, "sites": [["Y", "6c", 0.1521, 0.3811, 0], ["Mg", "2a", 0, 0, 0.3305], ["Al", "2b", "1/3", "2/3", 0.4237], ["S", "2b", "1/3", "2/3", 0.7867], ["S", "6c", 0.0937, 0.5734, 0.2677], ["S", "6c", 0.1054, 0.2428, 0.5907]], "relaxed_in": "r²SCAN", "starting_structure": "a guess, made by putting other elements into another crystal's structure, and relaxing or resizing it with learned potentials"}, "values": {"refractive_index_at_long_wavelengths": 2.43, "electronic_permittivity": 5.89, "refractive_index_at_589_nm": 2.54, "refractive_index_at_589_nm_by_polarisation": {"across c": 2.54, "along c": 2.55}, "birefringence_at_long_wavelengths": 0.001, "birefringence_at_589_nm": 0.003, "abbe_number": 17, "onset_of_direct_absorption_at_1_per_μm_eV": 3.91, "onset_above_band_gap_eV": 0.39, "onset_of_direct_absorption_at_10_per_μm_eV": 4.11, "direct_absorption_at_589_nm_per_μm": 0, "efficiency_of_an_ideal_solar_cell_0.5_μm_thick_by_direct_absorption_percent": 0.1}, "ground_state": {"method": "r²SCAN", "program": "dft", "energy_above_hull_meV_per_atom": 18, "magnetic_order": "none"}, "notes_on_the_results": {"notes": ["Every transition is moved up by 0.58 eV, which makes the least direct gap 3.84 eV, as in HSE06. The band gap in HSE06 is 3.52 eV, and without phonons nothing is absorbed between the two.", "The transition across r²SCAN's least direct gap, at a point near k = (0, 0, 0.05), is weak: its Kane energy 2|p|²/m is 0.19 eV, as a mean over polarisations (0.00 across c and 0.58 along c). Several states lie at each end, and the Kane energy is summed over those at one end. The first transition at that point whose mean Kane energy is 1 eV or more lies 0.84 eV higher.", "The polarisations' onsets lie close together: their spread, from where one reaches 1 per μm to where all do, is 0.05 eV.", "Up to 11 eV, the mean ε₂, smoothed, has a peak of 9.5 at 6.2 eV."]}, "run_times": {"this_property": ["HSE06 single point with band energies (24 atoms, 36 k-points, bands at 4 k-points): 85 s on 16 vCPUs (AMD EPYC).", "r²SCAN single point with independent-particle optics, 2 runs (24 atoms, 45 k-points): 44 s (1 k-point for the optics, 75 empty bands) and 13 min (126 empty bands) on 4 vCPUs (AMD EPYC).", "Together these used 77 vCPU-minutes."]}}